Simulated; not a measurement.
{"formula": "Sr2FeO4", "space_group": "P2_1/c", "property": "orbital make-up of the electronic states", "method": {"name": "r²SCAN+U (U = 2.5 eV on Fe), with Löwdin's projections of the states", "program": "our DFT code", "known_error": "In our tests on eleven compounds of Cr to Ni, VASP's U, which acts on other orbitals than our DFT code's, gave the d states 1 to 9 points more of the valence edge, in one made the lowest empty state another band's, and moved the d states' centre up by up to 0.4 eV and the anion's p down by up to 0.6 in the five where those were compared, while another choice of orbitals often changes a share by 10 to 60% of itself."}, "notes": ["Our DFT code projects the states on free atoms' orbitals, made orthogonal by Löwdin's method, and our own script averages over energy, so counts and shares are approximate.", "A shell's centre is the mean energy of the middle 80% of its filled states, over all its element's atoms, and its marks are the means around their 10% and 90% points. Its count includes its share of the bonds, so a formally empty shell has one too.", "What a shell has below the lowest energy that is counted, as in the 2s bands of N, O and F, is left out, so its count can be short.", "Energies are from the valence-band top, and states are counted down to −12 eV. A shell may have gaps between its marks, so its centre is a mean and needn't be a level. Weight in a distant band can pull a mark far out, and the centre too.", "The U lowers the filled states of the shell that it acts on and raises the empty ones, so these figures depend on its size.", "The shares of the highest filled and the lowest empty state are means over any states that are degenerate with them. Those within 0.3 eV can differ, since a flatter band nearby can outweigh that state.", "The rest of the states lies in shells that aren't named, such as most elements' outer s, or in no orbital, as between the atoms. Most metals' empty p shells aren't projected on, so their neighbours' counts and shares take in part of that weight.", "The empty d shell of Sr is projected on for the shares, and not for the counts.", "The d shell of Sr is wide enough to take in part of the neighbours' states, so its weight in the filled states can be too high.", "The remaining notes are on the crystal's structure and ground state.", "In our tests on oxides, the gap in r²SCAN with a U missed measured ones by 0.5 eV on average, and was about as often too wide as too narrow.", "r²SCAN+U can choose the wrong magnetic order, or give one to a crystal that really has none."], "caution": "The crystal's structure or ground state is in some doubt; see the notes after the results.", "structure": {"cell": {"a": 6.024, "b": 7.29, "c": 10.713, "beta": 117.36}, "sites": [["Sr", "4e", 0.0098, 0.0084, 0.3012], ["Sr", "4e", 0.3047, 0.6513, 0.5702], ["Fe", "4e", 0.351, 0.2204, 0.5852], ["O", "4e", 0.1293, 0.1728, 0.1294], ["O", "4e", 0.2771, 0.1537, 0.926], ["O", "4e", 0.2822, 0.5146, 0.0872], ["O", "4e", 0.3152, 0.7339, 0.8215]], "relaxed_in": "r²SCAN+U (U = 2.5 eV on Fe)", "starting_structure": "a guess, made by putting other elements into another crystal's structure, and relaxing or resizing it with learned potentials"}, "values": {"filled_shells": {"Fe 3d": {"electrons_per_atom": 5.7, "centre_eV": -4.79, "lower_mark_eV": -6.2, "upper_mark_eV": -1.1}, "O 2p": {"electrons_per_atom": 5.1, "centre_eV": -2.13, "lower_mark_eV": -4.0, "upper_mark_eV": -0.6}}, "shares_within_0.3_eV_of_the_valence_band_top_percent": {"O 2p": 74, "Fe 3d": 19, "Sr 4d": 3, "the rest": 3}, "shares_within_0.3_eV_of_the_conduction_band_bottom_percent": {"O 2p": 59, "Fe 3d": 32, "Sr 4d": 4, "the rest": 5}, "shares_of_the_highest_filled_state_percent": {"O 2p": 77, "Fe 3d": 18, "Sr 4d": 2, "the rest": 3}, "shares_of_the_lowest_empty_state_percent": {"O 2p": 56, "Fe 3d": 33, "Sr 4d": 6, "the rest": 4}}, "ground_state": {"method": "r²SCAN+U", "program": "our DFT code", "energy_above_hull_meV_per_atom": 86, "magnetic_order": "antiferromagnetic"}, "notes_on_the_results": {"notes": ["The remaining notes are on the crystal's structure and ground state.", "The crystal lies 86 meV per atom above another structure of this formula, one from the Materials Project in space group I4/mmm.", "The electrons with a U may settle in several states, and this is the lowest that a search found in this cell."]}, "run_times": {"this_property": ["Our DFT code, r²SCAN+U single point with density of states, 2 runs (56 atoms, 3×3×3 k-mesh, 6×6×6 k-mesh for the density of states, spin-polarised): 6.8 to 7.3 min each on 16 vCPUs.", "Of these, the runs added for the analysis of the shells (methods run: r²SCAN+U) used 2.0 vCPU-hours.", "Of these, the runs added for the analysis of the band edges (methods run: r²SCAN+U) used 1.8 vCPU-hours.", "A calculation may also rest on runs that weren't added for it."]}}